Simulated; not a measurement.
{"material": "amorphous Zn₂₈Ga₂₇In₂₃Sn₂₂ oxide", "nominal_atomic_percent": {"Ga": 10.93, "In": 9.31, "O": 59.51, "Sn": 8.91, "Zn": 11.34}, "how_its_cells_were_made": "The learned potential PET-MAD-S 1.6 cooled 6 melts of about 99 atoms (starting temperature 3400 to 3800 K) at 76 to 240 K/ps, with its pressure corrected to DFT's, to 45% of their starting temperature, and then to 300 K in a few ps. VASP, in r²SCAN+rVV10 without spin, then relaxed each glass's atoms and volume at 0 K. Springs kept the hot anions from pairing. So fast a quench leaves more disorder than a real glass has, and the composition may really crystallise or unmix.", "cell": "Number 2 of 6. One cell's values scatter about the glass's.", "atoms_in_the_cell": {"Ga": 11, "In": 9, "O": 59, "Sn": 9, "Zn": 11}, "structure": {"method": "A learned potential's quench, last relaxed in r²SCAN+rVV10 by our DFT code.", "cubic_cell_side_angstrom": 10.893, "positions_angstrom": {"Ga": [[2.34, 4.89, 4.24], [2.47, 0.4, 4.79], [2.52, 3.18, 0.01], [7.41, 9.36, 5.69], [4.68, 7.87, 4.37], [3.32, 0.14, 10.26], [1.87, 7.97, 5.44], [0.22, 7.03, 0.49], [5.77, 9.66, 8.37], [1.23, 5.51, 9.02], [10.02, 7.77, 7.43]], "In": [[8.79, 5.22, 9.78], [10.54, 10.13, 4.98], [2.54, 9.23, 2.08], [3.11, 6.0, 1.44], [2.86, 7.98, 9.32], [8.42, 8.82, 10.17], [4.44, 2.16, 2.88], [4.78, 1.98, 8.48], [8.27, 2.28, 7.6]], "O": [[8.47, 10.81, 5.3], [5.05, 7.98, 8.74], [0.86, 0.83, 5.58], [10.28, 6.07, 8.1], [3.66, 8.04, 5.89], [1.94, 9.54, 4.28], [9.11, 10.61, 0.31], [8.3, 8.03, 6.62], [0.76, 3.73, 8.51], [2.59, 1.16, 3.11], [6.52, 8.06, 4.64], [9.35, 5.92, 5.36], [0.35, 1.1, 8.3], [1.97, 4.54, 2.47], [8.01, 4.38, 8.0], [6.4, 1.85, 7.05], [2.58, 6.42, 7.93], [2.1, 9.85, 9.63], [0.84, 2.52, 0.69], [4.48, 9.08, 3.01], [6.19, 3.43, 2.42], [9.85, 9.06, 8.7], [10.1, 8.52, 3.69], [6.76, 0.92, 1.4], [5.88, 5.87, 6.43], [9.8, 2.89, 6.39], [7.29, 10.39, 9.17], [5.86, 0.76, 3.8], [1.49, 7.36, 1.81], [2.41, 4.95, 10.52], [3.82, 7.66, 0.27], [8.97, 2.15, 9.59], [5.32, 5.74, 1.31], [4.56, 10.88, 8.91], [1.81, 3.66, 5.68], [0.83, 10.17, 1.42], [7.11, 5.54, 3.76], [4.03, 3.8, 4.2], [10.59, 5.28, 10.82], [3.85, 6.38, 3.61], [1.31, 6.36, 4.77], [5.93, 9.89, 6.57], [0.99, 7.28, 9.77], [6.21, 2.35, 10.01], [9.9, 5.13, 2.67], [9.59, 7.95, 0.86], [7.61, 6.94, 9.79], [4.06, 3.07, 1.02], [6.47, 8.76, 0.45], [7.73, 9.82, 2.77], [3.99, 10.62, 1.03], [2.94, 1.86, 9.7], [3.68, 1.17, 5.93], [8.58, 2.65, 3.66], [7.87, 4.27, 0.61], [4.35, 3.77, 7.65], [0.43, 8.66, 6.42], [10.03, 0.43, 3.09], [5.57, 5.15, 9.74]], "Sn": [[8.13, 4.25, 2.64], [7.66, 0.97, 10.52], [5.84, 10.01, 1.87], [5.7, 7.03, 10.57], [7.95, 0.84, 3.44], [0.78, 2.42, 6.86], [9.81, 9.59, 1.98], [5.84, 3.9, 0.43], [7.49, 6.48, 5.48]], "Zn": [[6.07, 4.63, 7.92], [0.88, 1.11, 2.1], [9.76, 4.76, 6.8], [3.73, 3.2, 5.99], [0.29, 4.28, 1.55], [5.54, 0.71, 5.74], [0.43, 10.19, 8.83], [4.29, 6.63, 7.15], [5.3, 5.08, 3.36], [10.47, 6.59, 3.85], [0.03, 2.3, 9.79]]}}, "density": {"method": "The volume that VASP's r²SCAN+rVV10 gave after the learned potential's quench.", "known_error": "It was 4% from the measured density (root mean square) in 45 oxide glasses and dense films.", "g_per_cm3": 5.82}, "thermal_conductivity": {"method": "Calculated by the harmonic theory of Allen and Feldman, in r²SCAN+rVV10 without spin, by our plane-wave PAW DFT code. That relaxed the cell's atoms again at its volume, to 0.003 eV/Å, and found its force constants by perturbation theory, at 500 eV and Γ. They were interpolated to 4×4×4 wavevectors, with the long-ranged forces of the Born charges. A mode's diffusivity sums its couplings to the others by the heat flux, and we gave that sum's delta function a Gaussian's standard deviation of 1 meV, which is four spacings of the lower half of the modes. The modes have Bose–Einstein statistics, and the structure is frozen at every temperature. Anharmonicity, the long free paths of sound waves, any electrons' heat and a film's interfaces are left out.", "known_error": "It usually reads low, and it failed its check on films. For about 55 bulk oxide glasses at room temperature, it gave a median 0.8 of the measured value, and 0.65 to 1.1 for eight in ten. About a quarter of those were measured as diffusivities, which we multiplied by our own heat capacities. For 19 oxide and nitride films the median was 0.8 too, but that range was 0.5 to 1.6, and it predicted the changes between one laboratory's films no better than assuming none. In–Zn and In–Ga–Zn oxides read 0.45 to 0.75, and no oxide of Hf or Zr could be checked. Other temperatures are nearly unchecked, and the cold values can be much lower still, as Si₃N₄'s was at 100 K.", "at_300_k_w_per_m_k": 0.718, "along_x_y_and_z_at_300_k_w_per_m_k": [0.793, 0.713, 0.649], "by_temperature_w_per_m_k": {"100 K": 0.424, "150 K": 0.543, "200 K": 0.623, "250 K": 0.679, "300 K": 0.718, "400 K": 0.767, "500 K": 0.793, "600 K": 0.809}}, "dielectric_response": {"method": "Perturbation theory in r²SCAN+rVV10 by our DFT code, on a shifted 2×2×2 mesh, with the ions' part from the harmonic modes at Γ. One soft mode can dominate that part in a cell.", "known_error": "These weren't themselves checked against measurements. In 356 oxide cells both constants were a median 2% above those of a method in VASP, whose static constant erred by about 25% against measured oxides. That one was 1.6 to 1.8 times too high for five of nine films with much La or Zr, and only 0.4 to 0.6 of the four highest measured constants, those of Nb₂O₅, SrTa₂O₆, LaLuO₃ and a bismuth borate.", "electronic_dielectric_constant": 4.01, "static_dielectric_constant": 12.2, "mean_born_charges_e": {"Ga": 2.93, "In": 3.18, "O": -2.01, "Sn": 3.84, "Zn": 2.13}}, "notes_on_the_results": {"remarks": ["1 of the 6 melts showed Bragg peaks at first, and ended amorphous only when cooled again, faster."]}, "run_times": ["r²SCAN+rVV10 relaxation, perturbation theory with a field and Allen–Feldman sums in our DFT code (99 atoms): 637 s on 16 vCPUs (AMD EPYC)."]}